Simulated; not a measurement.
{"formula": "BaYb2O4", "space_group": "Pnma", "property": "orbital make-up of the electronic states", "method": {"name": "r²SCAN, with Löwdin's projections of the states", "program": "our DFT code", "known_error": "In our tests on 61 crystals, our DFT code and VASP agreed within 0.05 eV on a centre and 1 point on a share nine times in ten, but another choice of orbitals often changes a share by 10 to 60% of itself, and typically moves a centre by 0.1 eV, or by 0.3 for an early metal's d and 0.7 for a metal's p."}, "notes": ["Our DFT code projects the states on free atoms' orbitals, made orthogonal by Löwdin's method, and our own script averages over energy, so counts and shares are approximate.", "A shell's centre is the mean energy of the middle 80% of its filled states, over all its element's atoms, and its marks are the means around their 10% and 90% points. Its count includes its share of the bonds, so a formally empty shell has one too.", "What a shell has below the lowest energy that is counted, as in the 2s bands of N, O and F, is left out, so its count can be short.", "Energies are from the valence-band top, and states are counted down to −12 eV, or −17 for Ba 5p. A shell may have gaps between its marks, so its centre is a mean and needn't be a level. Weight in a distant band can pull a mark far out, and the centre too.", "The shares of the highest filled and the lowest empty state are means over any states that are degenerate with them. Those within 0.3 eV can differ, since a flatter band nearby can outweigh that state.", "The rest of the states lies in shells that aren't named, such as most elements' outer s, or in no orbital, as between the atoms. Most metals' empty p shells aren't projected on, so their neighbours' counts and shares take in part of that weight.", "The empty d shell of Ba is projected on for the shares, and not for the counts.", "The d shells of Ba and Yb are wide enough to take in part of the neighbours' states, so their weight in the filled states can be too high.", "These states are calculated without spin–orbit coupling, which would split Ba 5p and Yb 4f, and could mix or swap the make-up of the band edges.", "The remaining notes are on the crystal's structure and ground state.", "r²SCAN binds trivalent Yb too weakly, by about 0.6 eV for each Yb atom beyond its usual error, and divalent YbCl₂ by 0.4, in our tests against measurement. It also puts Yb's filled 4f levels too high, which narrows the gap of a compound of divalent Yb or closes it.", "The ground state's band edges weren't searched for again with spin–orbit coupling, so its gap with that may be too wide. The ground state's two gaps alone don't show whether spin–orbit coupling has inverted the bands.", "Beside the open 4f shell of trivalent Ce, Eu or Yb, the gap in r²SCAN usually opens at the 4f levels, and was 4 to 8 times too narrow in our tests on five oxides.", "With spin–orbit coupling a gap in r²SCAN is usually too narrow, unless the bands are inverted, so it needn't be nearer the real one than the gap without.", "r²SCAN can choose the wrong magnetic order, or give one to a crystal that really has none."], "caution": "The crystal's structure or ground state is in some doubt; see the notes after the results.", "structure": {"cell": {"a": 10.287, "b": 3.401, "c": 11.982}, "sites": [["Ba", "4c", 0.2464, 0.25, 0.15], ["Yb", "4c", 0.0787, 0.25, 0.8921], ["Yb", "4c", 0.0723, 0.25, 0.389], ["O", "4c", 0.0692, 0.25, 0.5734], ["O", "4c", 0.2919, 0.25, 0.8424], ["O", "4c", 0.3862, 0.25, 0.5167], ["O", "4c", 0.4789, 0.25, 0.283]], "relaxed_in": "r²SCAN", "starting_structure": "a calculated one from the Materials Project"}, "values": {"filled_shells": {"Ba 5p": {"electrons_per_atom": 5.8, "centre_eV": -11.51, "lower_mark_eV": -12.1, "upper_mark_eV": -9.8}, "Yb 5d": {"electrons_per_atom": 1.2, "centre_eV": -2.97, "lower_mark_eV": -5.1, "upper_mark_eV": -1.7}, "Yb 4f": {"electrons_per_atom": 13.1, "centre_eV": -1.61, "lower_mark_eV": -2.8, "upper_mark_eV": -0.6}, "O 2p": {"electrons_per_atom": 5.0, "centre_eV": -2.37, "lower_mark_eV": -3.6, "upper_mark_eV": -1.1}}, "shares_within_0.3_eV_of_the_valence_band_top_percent": {"Yb 4f": 66, "O 2p": 31, "Yb 5d": 1, "the rest": 2}, "shares_within_0.3_eV_of_the_conduction_band_bottom_percent": {"Yb 4f": 90, "O 2p": 8, "Ba 5d": 1, "the rest": 1}, "shares_of_the_highest_filled_state_percent": {"Yb 4f": 57, "O 2p": 41, "the rest": 2}, "shares_of_the_lowest_empty_state_percent": {"Yb 4f": 94, "O 2p": 4, "Ba 5d": 1, "Yb 5d": 1}, "other_spins_edge_below_the_valence_band_top_eV": 0.51, "other_spins_edge_above_the_conduction_band_bottom_eV": 2.5, "top_and_bottom_have_opposite_spins": false}, "ground_state": {"method": "r²SCAN", "program": "our DFT code", "energy_above_hull_meV_per_atom": 0, "magnetic_order": "ferromagnetic", "kind_of_order_is_decided_in_this_method": false}, "notes_on_the_results": {"notes": ["The highest energy at which Ba 5p holds most of the states is −10.69 eV, and the next band begins 6.45 eV above that.", "The remaining notes are on the crystal's structure and ground state.", "Learned potentials relaxed some other structures of this formula and put them higher, and DFT didn't calculate them, so one may still be lower.", "The magnetic order is undecided, since the lowest states are too close to rank with confidence."]}, "run_times": {"this_property": ["Our DFT code, r²SCAN single point with density of states, 2 runs (28 atoms, 81 k-points, 480-point k-mesh for the density of states, spin-polarised): 4.0 to 4.2 min each on 16 vCPUs (AMD EPYC).", "Of these, the runs added for the analysis of the shells (methods run: r²SCAN) used 65 vCPU-minutes.", "Of these, the runs added for the analysis of the band edges (methods run: r²SCAN) used 68 vCPU-minutes.", "A calculation may also rest on runs that weren't added for it."]}}